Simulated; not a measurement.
{"material": "Ni₃Sn₄ on GaN(0001)", "family": "contacts to nitride semiconductors", "design": {"semiconductor": "GaN", "face": "(0001)", "contact": "Ni3Sn4"}, "name": "Ni₃Sn₄ on GaN(0001)", "semiconductor": "GaN", "semiconductor_face": "(0001)", "contact": "Ni3Sn4", "contact_structure": "relaxed from COD 2106093", "contact_space_group": "C2/m", "spin": "none, so any magnetic order is left out", "terminating_element": null, "segregated_element": null, "method": "Periodic cells of alternating semiconductor and contact, each with two interfaces and its own orientation of the contact, which takes the strain. The learned potential PET-MAD chose each cell's endings and arrangement. Our DFT code then relaxed all but the semiconductor's middle in r²SCAN (PAW, 480 eV). A barrier joins r²SCAN's Fermi level to the bulk's HSE06 band edges through the electrostatic potential in that middle, with spin–orbit coupling in the valence edge. It is the named face's, and the interface energy is the mean of that face's and the opposite one's. The interface energy is against the bulk semiconductor and the strained contact, whose strain energy is the learned potential's, at the chemical potentials given, and against the pure element for any added atoms. A relaxation has settled once its forces are under 0.12 eV/Å and the next step promises under 0.03 eV, or once they are under 0.35 eV/Å and two steps have gained under 0.03 eV.", "check_against_measurements": {"summary": "This method failed its comparison with measurements on such contacts. Against published electron barriers of 13 contacts on GaN and AlN, it was 1.16 eV off (root mean square), though studies of n-type and p-type layers differ by more than that among themselves. Within one study, the difference between two contacts was 1.00 eV off, which is worse than the 0.42 eV of predicting none. AlGaN₂, BN, most compounds and interface energies are unchecked. That comparison came before the search was made to favour stoichiometric faces, and a rerun of most of its cases was still worse than predicting none. The calculated gaps of GaN and AlN are 3.15 and 5.61 eV, against a measured 3.43 (Liu et al., MRS Proceedings) and 6.02 (Physical Review B 82, 075208, 2010). So these values are this method's, and aren't known to be a real contact's.", "properties": {}}, "notes": ["on this polar face the barrier is rough, as the potential's slope in the semiconductor's middle is followed in a straight line to the face", "every interface is clean and at 0 K; the search lets the outer 3 to 4 Å of each crystal mix, which for a reactive metal can take up most or all of the contact, as that may be only 11 Å thick", "the search is short and can miss the lowest arrangement, and the barriers have no image lowering or band bending", "the k-mesh is shifted to leave out the zone's centre, so states at a band's very edge aren't sampled; a negative barrier means that the Fermi level lies in the band, and its size is rough", "VASP supplied the band edges' small steps from the k-mesh to the true extrema, and the spin–orbit shift", "the search could add or remove outer atoms, so the element that meets the contact needn't be the one that usually ends this face"], "electron_barrier_eV": 1.03, "hole_barrier_eV": 2.12, "hse06_band_gap_eV": 3.15, "interface_energy_J_per_m2": 1.39, "values_are": "means over the cells", "cells_without_a_result": 0, "barrier_standard_error_eV": 0.19, "barrier_standard_error_is": "from the 0.27 eV by which such a contact's cells usually scatter", "chemical_potentials_against_the_elements_eV": {"Ga": -0.65, "N": -0.65, "Ni": -0.29, "Sn": -0.21}, "cells": [{"contact_face": "(001)", "contact_strains_percent": [0.9, -5.7], "area_angstrom2": 70.4, "formula": "Ga72N72Ni25Sn36", "electron_barrier_eV": 1.07, "hole_barrier_eV": 2.09, "interface_energy_J_per_m2": 1.38, "rough_electron_barrier_at_the_opposite_face_eV": 1.48, "k_mesh": [4, 2, 1], "largest_force_eV_per_angstrom": 0.097, "relaxation_settled": true, "thickest_mixed_layer_angstrom": 0.0, "contact_atoms": 61, "contact_atoms_over_3.6_angstrom_from_the_semiconductors": 45, "structure_from_the_learned_potential": {"lattice_angstrom": [[-6.377, 0.0, 0.0], [3.188, -11.045, 0.0], [-1.839, -3.034, 39.395]], "species": ["Sn", "Sn", "Sn", "Ni", "Ni", "Ni", "Sn", "Sn", "Sn", "Sn", "Sn", "Sn", "Ni", "Ni", "N", "N", "N", "N", "N", "N", "N", "N", "Ga", "Ga", "Ga", "Ga", "Ga", "Ga", "Ga", "Ga", "N", "N", "N", "N", "N", "N", "N", "N", "Ga", "Ga", "Ga", "Ga", "Ga", "Ga", "Ga", "Ga", "N", "N", "N", "N", "N", "N", "N", "N", "Ga", "Ga", "Ga", "Ga", "Ga", "Ga", "Ga", "Ga", "N", "N", "N", "N", "N", "N", "N", "N", "Ga", "Ga", "Ga", "Ga", "Ga", "Ga", "Ga", "Ga", "N", "N", "N", "N", "N", "N", "N", "N", "Ga", "Ga", "Ga", "Ga", "Ga", "Ga", "Ga", "Ga", "N", "N", "N", "N", "N", "N", "N", "N", "Ga", "Ga", "Ga", "Ga", "Ga", "Ga", "Ga", "Ga", "N", "N", "N", "N", "N", "N", "N", "N", "Ga", "Ga", "Ga", "Ga", "Ga", "Ga", "Ga", "Ga", "N", "N", "N", "N", "N", "N", "N", "N", "Ga", "Ga", "Ga", "Ga", "Ga", "Ga", "Ga", "Ga", "N", "N", "N", "N", "N", "N", "N", "N", "Ga", "Ga", "Ga", "Ga", "Ga", "Ga", "Ga", "Ga", "Sn", "Sn", "Sn", "Ni", "Ni", "Sn", "Sn", "Sn", "Ni", "Ni", "Ni", "Sn", "Sn", "Sn", "Sn", "Sn", "Sn", "Ni", "Ni", "Ni", "Ni", "Ni", "Ni", "Sn", "Sn", "Sn", "Sn", "Sn", "Sn", "Ni", "Ni", "Ni", "Sn", "Sn", "Sn", "Sn", "Sn", "Sn", "Ni", "Ni", "Ni", "Ni", "Ni", "Ni", "Sn", "Sn", "Sn"], "cartesian_positions_angstrom": [[-0.402, -5.093, -15.229], [-1.436, -8.638, -15.187], [-5.696, -1.363, -15.146], [1.006, -9.531, -14.3], [-3.338, -2.062, -14.246], [-4.508, -5.731, -14.225], [-3.298, -10.386, -12.965], [-1.422, -2.967, -12.876], [-2.533, -6.128, -12.791], [-0.29, -11.002, -12.812], [-4.793, -3.413, -12.778], [0.962, -7.638, -12.716], [-0.141, -5.303, -12.651], [-1.451, -8.531, -12.641], [3.137, -11.006, -10.757], [-1.573, -2.756, -10.696], [1.561, -8.216, -10.69], [-4.762, -2.817, -10.689], [-3.116, -5.567, -10.678], [-1.58, -8.3, -10.696], [-3.217, -0.013, -10.693], [0.014, -5.503, -10.672], [-4.839, -0.936, -10.108], [-3.199, -9.161, -10.082], [-1.6, -0.916, -10.091], [-3.139, -3.718, -10.049], [-0.006, -9.198, -10.039], [1.627, -6.385, -10.016], [-1.529, -6.47, -9.994], [-0.0, -3.697, -10.01], [-4.8, -0.925, -8.145], [-1.601, -0.92, -8.13], [-3.196, -9.195, -8.121], [-3.176, -3.686, -8.102], [0.003, -9.21, -8.096], [1.607, -6.429, -8.073], [0.002, -3.679, -8.073], [-1.574, -6.451, -8.057], [3.178, -11.039, -7.482], [-3.198, -0.009, -7.479], [-4.774, -2.757, -7.465], [-1.596, -8.296, -7.45], [1.595, -8.28, -7.457], [-1.592, -2.751, -7.456], [-3.171, -5.521, -7.44], [0.012, -5.519, -7.429], [-1.595, -8.289, -5.503], [-3.183, -5.52, -5.496], [-4.778, -2.758, -5.515], [1.594, -8.285, -5.508], [0.005, -5.52, -5.49], [-1.592, -2.757, -5.509], [-0.004, -11.049, -5.524], [-0.002, -0.0, -5.526], [-3.19, -9.208, -4.867], [1.6, -6.444, -4.862], [0.004, -3.676, -4.866], [0.001, -9.209, -4.869], [-1.59, -6.446, -4.863], [-3.185, -3.677, -4.865], [-4.784, -0.918, -4.871], [-1.596, -0.917, -4.87], [-3.188, -9.204, -2.917], [1.594, -6.443, -2.917], [0.0, -3.682, -2.917], [0.0, -9.204, -2.917], [-1.594, -6.443, -2.917], [-3.188, -3.682, -2.917], [-4.783, -0.92, -2.917], [-1.594, -0.92, -2.917], [-1.594, -8.284, -2.277], [-3.188, -5.522, -2.277], [-4.783, -2.761, -2.277], [1.594, -8.284, -2.277], [0.0, -5.522, -2.277], [-1.594, -2.761, -2.277], [0.0, -11.045, -2.277], [0.0, 0.0, -2.277], [-1.594, -8.284, -0.32], [-3.188, -5.522, -0.32], [-4.783, -2.761, -0.32], [1.594, -8.284, -0.32], [0.0, -5.522, -0.32], [-1.594, -2.761, -0.32], [0.0, -11.045, -0.32], [0.0, 0.0, -0.32], [-3.188, -9.204, 0.32], [1.594, -6.443, 0.32], [0.0, -3.682, 0.32], [0.0, -9.204, 0.32], [-1.594, -6.443, 0.32], [-3.188, -3.682, 0.32], [-4.783, -0.92, 0.32], [-1.594, -0.92, 0.32], [-3.188, -9.204, 2.277], [1.594, -6.443, 2.277], [0.0, -3.682, 2.277], [0.0, -9.204, 2.277], [-1.594, -6.443, 2.277], [-3.188, -3.682, 2.277], [-4.783, -0.92, 2.277], [-1.594, -0.92, 2.277], [-1.594, -8.284, 2.917], [-3.188, -5.522, 2.917], [-4.783, -2.761, 2.917], [1.594, -8.284, 2.917], [0.0, -5.522, 2.917], [-1.594, -2.761, 2.917], [0.0, -11.045, 2.917], [0.0, 0.0, 2.917], [-1.596, -8.284, 4.88], [-3.19, -5.527, 4.878], [-4.786, -2.761, 4.874], [1.593, -8.285, 4.877], [0.001, -5.523, 4.88], [-1.598, -2.76, 4.882], [-0.002, -11.045, 4.875], [-0.004, -0.002, 4.881], [-3.19, -9.204, 5.506], [1.594, -6.448, 5.503], [-0.0, -3.681, 5.5], [-0.0, -9.205, 5.501], [-1.592, -6.442, 5.504], [-3.195, -3.685, 5.493], [-4.781, -0.92, 5.497], [-1.601, -0.916, 5.507], [-4.777, -0.92, 7.459], [-0.002, -9.202, 7.461], [-3.204, -3.69, 7.457], [-3.192, -9.208, 7.472], [-0.003, -3.68, 7.471], [-1.588, -6.436, 7.475], [1.595, -6.455, 7.473], [-1.611, -0.916, 7.483], [-1.613, -2.773, 8.047], [-3.177, -11.055, 8.069], [-3.192, -5.526, 8.077], [0.013, -5.52, 8.087], [-4.785, -2.749, 8.091], [1.586, -8.297, 8.105], [-1.59, -8.285, 8.087], [-0.025, -11.022, 8.111], [-6.362, -0.046, 10.039], [-1.592, -8.28, 10.034], [-1.638, -2.769, 10.036], [-4.786, -2.758, 10.044], [-3.188, -5.521, 10.058], [1.59, -8.297, 10.076], [0.035, -5.51, 10.082], [-0.024, -11.007, 10.097], [-1.616, -0.91, 10.482], [1.621, -6.467, 10.696], [-3.225, -3.692, 10.691], [-3.182, -9.226, 10.65], [-1.582, -6.445, 10.648], [-0.01, -3.655, 10.67], [-4.766, -0.95, 10.865], [-0.014, -9.161, 10.881], [-2.494, -9.917, 13.119], [-0.19, -2.786, 13.208], [-1.362, -6.349, 13.271], [-4.616, -1.187, 13.283], [-0.243, -8.707, 13.276], [-3.419, -3.514, 13.511], [1.875, -7.281, 13.553], [0.77, -11.025, 13.646], [-0.25, -0.654, 14.77], [-1.356, -4.323, 14.805], [-2.367, -8.03, 14.84], [0.983, -5.046, 15.487], [-4.37, -1.368, 15.776], [-0.11, -8.766, 15.772], [-1.221, -2.349, 16.387], [-2.268, -6.021, 16.415], [-3.347, -9.714, 16.386], [-3.419, -3.687, 16.429], [1.903, -7.321, 16.414], [-2.312, -0.014, 16.493], [-3.24, -1.74, 18.172], [-4.287, -5.403, 18.152], [1.032, -9.077, 18.159], [-5.447, -3.074, 18.262], [-0.109, -6.717, 18.259], [-1.188, -10.416, 18.305], [-2.275, -4.018, 18.964], [-3.327, -7.69, 18.952], [-1.208, -0.343, 18.962], [-0.066, -4.734, 19.914], [-1.122, -8.396, 19.913], [-5.383, -1.072, 19.917], [-3.172, -1.767, 20.848], [-4.235, -5.458, 20.842], [1.08, -9.116, 20.83], [0.022, -2.745, 21.589], [-1.028, -6.418, 21.582], [-2.095, -10.108, 21.562], [-2.195, -4.07, 21.608], [-3.248, -7.738, 21.614], [-1.129, -0.381, 21.617], [-2.003, -2.111, 23.234], [-3.087, -5.807, 23.254], [2.172, -9.451, 23.184], [-4.196, -3.468, 23.433], [1.088, -7.121, 23.519], [0.035, -10.797, 23.502]]}, "structure_relaxed_in_r2scan": {"lattice_angstrom": [[-6.377, 0.0, 0.0], [3.188, -11.045, 0.0], [-1.776, -3.0, 39.373]], "species": ["Sn", "Sn", "Sn", "Ni", "Ni", "Ni", "Sn", "Sn", "Sn", "Sn", "Sn", "Sn", "Ni", "Ni", "N", "N", "N", "N", "N", "N", "N", "N", "Ga", "Ga", "Ga", "Ga", "Ga", "Ga", "Ga", "Ga", "N", "N", "N", "N", "N", "N", "N", "N", "Ga", "Ga", "Ga", "Ga", "Ga", "Ga", "Ga", "Ga", "N", "N", "N", "N", "N", "N", "N", "N", "Ga", "Ga", "Ga", "Ga", "Ga", "Ga", "Ga", "Ga", "N", "N", "N", "N", "N", "N", "N", "N", "Ga", "Ga", "Ga", "Ga", "Ga", "Ga", "Ga", "Ga", "N", "N", "N", "N", "N", "N", "N", "N", "Ga", "Ga", "Ga", "Ga", "Ga", "Ga", "Ga", "Ga", "N", "N", "N", "N", "N", "N", "N", "N", "Ga", "Ga", "Ga", "Ga", "Ga", "Ga", "Ga", "Ga", "N", "N", "N", "N", "N", "N", "N", "N", "Ga", "Ga", "Ga", "Ga", "Ga", "Ga", "Ga", "Ga", "N", "N", "N", "N", "N", "N", "N", "N", "Ga", "Ga", "Ga", "Ga", "Ga", "Ga", "Ga", "Ga", "N", "N", "N", "N", "N", "N", "N", "N", "Ga", "Ga", "Ga", "Ga", "Ga", "Ga", "Ga", "Ga", "Sn", "Sn", "Sn", "Ni", "Ni", "Sn", "Sn", "Sn", "Ni", "Ni", "Ni", "Sn", "Sn", "Sn", "Sn", "Sn", "Sn", "Ni", "Ni", "Ni", "Ni", "Ni", "Ni", "Sn", "Sn", "Sn", "Sn", "Sn", "Sn", "Ni", "Ni", "Ni", "Sn", "Sn", "Sn", "Sn", "Sn", "Sn", "Ni", "Ni", "Ni", "Ni", "Ni", "Ni", "Sn", "Sn", "Sn"], "cartesian_positions_angstrom": [[-0.459, -5.14, -15.208], [-1.521, -8.613, -15.14], [-5.753, -1.393, -15.083], [1.029, -9.569, -14.33], [-3.354, -2.056, -14.252], [-4.553, -5.776, -14.264], [-3.298, -10.372, -12.978], [-1.428, -2.958, -12.905], [-2.575, -6.085, -12.802], [-0.318, -10.969, -12.814], [-4.828, -3.414, -12.795], [0.991, -7.682, -12.717], [-0.152, -5.33, -12.641], [-1.485, -8.481, -12.612], [3.138, -11.002, -10.748], [-1.576, -2.758, -10.696], [1.555, -8.214, -10.677], [-4.767, -2.81, -10.691], [-3.126, -5.559, -10.662], [-1.578, -8.287, -10.663], [-3.216, -0.005, -10.69], [0.016, -5.508, -10.654], [-4.839, -0.931, -10.118], [-3.199, -9.16, -10.09], [-1.601, -0.916, -10.106], [-3.146, -3.709, -10.059], [-0.011, -9.198, -10.036], [1.622, -6.381, -10.013], [-1.534, -6.459, -9.998], [-0.004, -3.696, -10.022], [-4.8, -0.925, -8.142], [-1.603, -0.921, -8.128], [-3.196, -9.196, -8.113], [-3.18, -3.685, -8.096], [0.003, -9.212, -8.082], [1.605, -6.433, -8.059], [0.0, -3.68, -8.07], [-1.576, -6.45, -8.047], [3.176, -11.043, -7.491], [-3.198, -0.014, -7.485], [-4.777, -2.757, -7.473], [-1.598, -8.296, -7.455], [1.595, -8.282, -7.458], [-1.594, -2.751, -7.465], [-3.173, -5.52, -7.445], [0.011, -5.519, -7.434], [-1.596, -8.288, -5.499], [-3.184, -5.518, -5.491], [-4.779, -2.757, -5.512], [1.594, -8.284, -5.5], [0.004, -5.518, -5.485], [-1.594, -2.756, -5.506], [-0.004, -11.049, -5.519], [-0.002, 0.001, -5.522], [-3.19, -9.207, -4.873], [1.599, -6.442, -4.868], [0.002, -3.675, -4.872], [-0.0, -9.208, -4.876], [-1.591, -6.444, -4.869], [-3.187, -3.676, -4.872], [-4.786, -0.918, -4.878], [-1.596, -0.917, -4.878], [-3.188, -9.204, -2.917], [1.594, -6.443, -2.917], [0.0, -3.682, -2.917], [0.0, -9.204, -2.917], [-1.594, -6.443, -2.917], [-3.188, -3.682, -2.917], [-4.783, -0.92, -2.917], [-1.594, -0.92, -2.917], [-1.594, -8.284, -2.277], [-3.188, -5.522, -2.277], [-4.783, -2.761, -2.277], [1.594, -8.284, -2.277], [0.0, -5.522, -2.277], [-1.594, -2.761, -2.277], [0.0, -11.045, -2.277], [0.0, 0.0, -2.277], [-1.594, -8.284, -0.32], [-3.188, -5.522, -0.32], [-4.783, -2.761, -0.32], [1.594, -8.284, -0.32], [0.0, -5.522, -0.32], [-1.594, -2.761, -0.32], [0.0, -11.045, -0.32], [0.0, 0.0, -0.32], [-3.188, -9.204, 0.32], [1.594, -6.443, 0.32], [0.0, -3.682, 0.32], [0.0, -9.204, 0.32], [-1.594, -6.443, 0.32], [-3.188, -3.682, 0.32], [-4.783, -0.92, 0.32], [-1.594, -0.92, 0.32], [-3.188, -9.204, 2.277], [1.594, -6.443, 2.277], [0.0, -3.682, 2.277], [0.0, -9.204, 2.277], [-1.594, -6.443, 2.277], [-3.188, -3.682, 2.277], [-4.783, -0.92, 2.277], [-1.594, -0.92, 2.277], [-1.594, -8.284, 2.917], [-3.188, -5.522, 2.917], [-4.783, -2.761, 2.917], [1.594, -8.284, 2.917], [0.0, -5.522, 2.917], [-1.594, -2.761, 2.917], [0.0, -11.045, 2.917], [0.0, 0.0, 2.917], [-1.602, -8.282, 4.875], [-3.194, -5.525, 4.874], [-4.793, -2.762, 4.872], [1.589, -8.284, 4.872], [-0.004, -5.521, 4.877], [-1.602, -2.761, 4.874], [-0.008, -11.044, 4.867], [-0.009, -0.001, 4.872], [-3.196, -9.207, 5.514], [1.588, -6.447, 5.514], [-0.01, -3.68, 5.516], [-0.006, -9.205, 5.507], [-1.598, -6.44, 5.515], [-3.199, -3.683, 5.505], [-4.789, -0.919, 5.507], [-1.608, -0.918, 5.512], [-4.791, -0.924, 7.454], [-0.012, -9.206, 7.454], [-3.212, -3.689, 7.456], [-3.202, -9.217, 7.467], [-0.021, -3.678, 7.478], [-1.597, -6.435, 7.475], [1.586, -6.454, 7.475], [-1.625, -0.921, 7.464], [-1.631, -2.759, 8.093], [-3.201, -11.07, 8.097], [-3.201, -5.522, 8.097], [0.002, -5.518, 8.115], [-4.795, -2.753, 8.108], [1.577, -8.305, 8.113], [-1.602, -8.29, 8.097], [-0.03, -11.033, 8.125], [-6.392, -0.056, 10.037], [-1.612, -8.274, 10.027], [-1.663, -2.754, 10.059], [-4.799, -2.755, 10.049], [-3.2, -5.516, 10.069], [1.578, -8.31, 10.074], [0.026, -5.508, 10.098], [-0.048, -11.007, 10.073], [-1.644, -0.889, 10.661], [1.614, -6.482, 10.69], [-3.242, -3.68, 10.724], [-3.192, -9.244, 10.678], [-1.596, -6.45, 10.688], [-0.03, -3.635, 10.703], [-4.787, -0.931, 10.855], [-0.04, -9.178, 10.856], [-2.448, -9.919, 13.115], [-0.154, -2.793, 13.23], [-1.391, -6.338, 13.294], [-4.591, -1.193, 13.257], [-0.235, -8.69, 13.226], [-3.391, -3.526, 13.572], [1.902, -7.301, 13.599], [0.86, -11.061, 13.432], [-0.212, -0.632, 14.754], [-1.315, -4.318, 14.82], [-2.316, -8.034, 14.856], [1.024, -5.044, 15.468], [-4.306, -1.343, 15.737], [-0.05, -8.79, 15.726], [-1.192, -2.318, 16.349], [-2.255, -6.001, 16.402], [-3.325, -9.703, 16.366], [-3.387, -3.665, 16.428], [1.934, -7.328, 16.404], [-2.261, -0.006, 16.464], [-3.232, -1.712, 18.171], [-4.278, -5.392, 18.133], [1.036, -9.065, 18.162], [-5.43, -3.059, 18.199], [-0.088, -6.716, 18.207], [-1.165, -10.411, 18.27], [-2.252, -4.006, 18.936], [-3.296, -7.692, 18.928], [-1.179, -0.328, 18.947], [-0.026, -4.726, 19.855], [-1.082, -8.395, 19.87], [-5.351, -1.076, 19.879], [-3.133, -1.777, 20.832], [-4.192, -5.472, 20.805], [1.125, -9.107, 20.812], [0.058, -2.751, 21.558], [-0.973, -6.414, 21.554], [-2.046, -10.12, 21.531], [-2.127, -4.097, 21.593], [-3.152, -7.75, 21.595], [-1.048, -0.405, 21.615], [-1.987, -2.115, 23.233], [-3.081, -5.798, 23.256], [2.174, -9.418, 23.163], [-4.18, -3.468, 23.375], [1.111, -7.104, 23.491], [0.068, -10.797, 23.429]]}}, {"contact_face": "(100)", "contact_strains_percent": [6.1, 4.8], "area_angstrom2": 70.4, "formula": "Ga72N72Ni20Sn30", "electron_barrier_eV": 1.0, "hole_barrier_eV": 2.15, "interface_energy_J_per_m2": 1.39, "rough_electron_barrier_at_the_opposite_face_eV": 1.39, "k_mesh": [6, 2, 1], "largest_force_eV_per_angstrom": 0.09, "relaxation_settled": true, "thickest_mixed_layer_angstrom": 0.0, "contact_atoms": 50, "contact_atoms_over_3.6_angstrom_from_the_semiconductors": 36, "structure_from_the_learned_potential": {"lattice_angstrom": [[0.0, 5.523, 0.0], [-12.754, 0.0, 0.0], [-3.235, 2.722, 37.624]], "species": ["Sn", "Sn", "Sn", "Ni", "Ni", "Ni", "Sn", "Sn", "Sn", "Sn", "Sn", "Sn", "Ni", "N", "N", "N", "N", "N", "N", "N", "N", "Ga", "Ga", "Ga", "Ga", "Ga", "Ga", "Ga", "Ga", "N", "N", "N", "N", "N", "N", "N", "N", "Ga", "Ga", "Ga", "Ga", "Ga", "Ga", "Ga", "Ga", "N", "N", "N", "N", "N", "N", "N", "N", "Ga", "Ga", "Ga", "Ga", "Ga", "Ga", "Ga", "Ga", "N", "N", "N", "N", "N", "N", "N", "N", "Ga", "Ga", "Ga", "Ga", "Ga", "Ga", "Ga", "Ga", "N", "N", "N", "N", "N", "N", "N", "N", "Ga", "Ga", "Ga", "Ga", "Ga", "Ga", "Ga", "Ga", "N", "N", "N", "N", "N", "N", "N", "N", "Ga", "Ga", "Ga", "Ga", "Ga", "Ga", "Ga", "Ga", "N", "N", "N", "N", "N", "N", "N", "N", "Ga", "Ga", "Ga", "Ga", "Ga", "Ga", "Ga", "Ga", "N", "N", "N", "N", "N", "N", "N", "N", "Ga", "Ga", "Ga", "Ga", "Ga", "Ga", "Ga", "Ga", "N", "N", "N", "N", "N", "N", "N", "N", "Ga", "Ga", "Ga", "Ga", "Ga", "Ga", "Ga", "Ga", "Sn", "Sn", "Sn", "Ni", "Sn", "Sn", "Sn", "Ni", "Ni", "Ni", "Ni", "Ni", "Ni", "Sn", "Sn", "Sn", "Sn", "Sn", "Sn", "Ni", "Ni", "Ni", "Sn", "Sn", "Sn", "Sn", "Sn", "Sn", "Ni", "Ni", "Ni", "Ni", "Ni", "Ni", "Sn", "Sn", "Sn"], "cartesian_positions_angstrom": [[-6.368, 2.362, -15.363], [-10.568, 2.387, -15.221], [-2.171, 2.382, -15.225], [-12.743, 1.312, -14.373], [-4.337, 1.094, -14.328], [-8.394, 1.092, -14.326], [-6.368, 5.472, -13.021], [-10.138, 5.412, -12.87], [-2.603, 5.41, -12.869], [-8.278, 3.036, -12.821], [-4.467, 3.037, -12.821], [-12.751, 2.922, -12.426], [-12.749, 5.44, -12.552], [-6.372, 0.029, -10.794], [-9.616, -0.002, -10.712], [-3.129, 5.521, -10.711], [-4.739, 2.783, -10.698], [-8.007, 2.784, -10.698], [-1.475, 2.743, -10.683], [-11.27, 2.742, -10.684], [-12.749, 5.488, -10.609], [-6.373, 1.864, -10.123], [-9.642, 1.843, -10.103], [-3.103, 1.844, -10.102], [-7.985, 4.654, -10.093], [-4.759, 4.654, -10.093], [-11.177, 4.559, -10.002], [-1.567, 4.56, -10.002], [-12.749, 1.751, -9.877], [-6.374, 1.854, -8.161], [-7.966, 4.623, -8.141], [-4.783, 4.623, -8.14], [-9.571, 1.846, -8.134], [-3.177, 1.846, -8.134], [-11.151, 4.588, -8.056], [-1.597, 4.589, -8.056], [-12.751, 1.816, -7.976], [-7.97, 2.773, -7.502], [-4.779, 2.773, -7.502], [-6.374, 0.018, -7.484], [-9.558, 0.011, -7.465], [-3.19, 0.011, -7.465], [-11.142, 2.754, -7.42], [-1.607, 2.754, -7.421], [-12.751, 5.487, -7.401], [-9.556, 0.003, -5.515], [-11.149, 2.758, -5.483], [-6.376, 0.007, -5.531], [-7.968, 2.765, -5.54], [-3.195, 0.002, -5.515], [-4.783, 2.765, -5.54], [0.002, -0.012, -5.468], [-1.602, 2.758, -5.483], [-11.148, 4.602, -4.857], [0.002, 1.84, -4.858], [-7.964, 4.602, -4.875], [-9.551, 1.841, -4.864], [-4.786, 4.603, -4.875], [-6.375, 1.848, -4.879], [-1.602, 4.602, -4.857], [-3.199, 1.84, -4.864], [-11.16, 4.602, -2.917], [0.0, 1.841, -2.917], [-7.971, 4.602, -2.917], [-9.565, 1.841, -2.917], [-4.783, 4.602, -2.917], [-6.377, 1.841, -2.917], [-1.594, 4.602, -2.917], [-3.188, 1.841, -2.917], [-9.565, 0.0, -2.277], [-11.16, 2.761, -2.277], [-6.377, 0.0, -2.277], [-7.971, 2.761, -2.277], [-3.188, 0.0, -2.277], [-4.783, 2.761, -2.277], [0.0, 0.0, -2.277], [-1.594, 2.761, -2.277], [-9.565, 0.0, -0.32], [-11.16, 2.761, -0.32], [-6.377, 0.0, -0.32], [-7.971, 2.761, -0.32], [-3.188, 0.0, -0.32], [-4.783, 2.761, -0.32], [0.0, 0.0, -0.32], [-1.594, 2.761, -0.32], [-11.16, 4.602, 0.32], [0.0, 1.841, 0.32], [-7.971, 4.602, 0.32], [-9.565, 1.841, 0.32], [-4.783, 4.602, 0.32], [-6.377, 1.841, 0.32], [-1.594, 4.602, 0.32], [-3.188, 1.841, 0.32], [-11.16, 4.602, 2.277], [0.0, 1.841, 2.277], [-7.971, 4.602, 2.277], [-9.565, 1.841, 2.277], [-4.783, 4.602, 2.277], [-6.377, 1.841, 2.277], [-1.594, 4.602, 2.277], [-3.188, 1.841, 2.277], [-9.565, 0.0, 2.917], [-11.16, 2.761, 2.917], [-6.377, 0.0, 2.917], [-7.971, 2.761, 2.917], [-3.188, 0.0, 2.917], [-4.783, 2.761, 2.917], [0.0, 0.0, 2.917], [-1.594, 2.761, 2.917], [-9.567, -0.0, 4.877], [-11.164, 2.761, 4.872], [-6.376, -0.002, 4.882], [-7.97, 2.761, 4.871], [-3.189, -0.004, 4.886], [-4.784, 2.76, 4.881], [-0.004, -0.002, 4.882], [-1.595, 2.76, 4.882], [-11.161, 4.599, 5.498], [0.001, 1.841, 5.501], [-7.972, 4.599, 5.496], [-9.567, 1.846, 5.487], [-4.784, 4.599, 5.509], [-6.38, 1.842, 5.499], [-1.594, 4.599, 5.511], [-3.189, 1.84, 5.498], [-9.568, 1.855, 7.441], [-6.385, 1.843, 7.467], [-12.752, 1.841, 7.47], [-3.191, 1.835, 7.467], [-11.158, 4.596, 7.466], [-7.977, 4.597, 7.464], [-4.788, 4.595, 7.492], [-1.593, 4.594, 7.495], [-9.568, 0.026, 8.049], [-6.395, 0.007, 8.07], [-12.74, 0.005, 8.077], [-3.191, 0.005, 8.087], [-7.986, 2.755, 8.097], [-4.786, 2.74, 8.092], [-1.595, 2.739, 8.095], [-11.152, 2.754, 8.1], [-9.568, 0.046, 9.994], [-6.413, 0.008, 10.057], [-12.725, 0.004, 10.066], [-11.152, 2.748, 10.064], [-7.991, 2.755, 10.064], [-4.784, 2.722, 10.07], [-1.604, 2.72, 10.075], [-3.194, 0.003, 10.082], [-8.019, 4.6, 10.591], [-11.118, 4.594, 10.606], [-4.805, 4.587, 10.598], [-1.582, 4.586, 10.602], [-12.737, 1.845, 10.756], [-6.404, 1.849, 10.751], [-3.196, 1.835, 10.799], [-9.571, 1.832, 10.893], [-9.628, 4.256, 13.02], [-5.234, 4.441, 13.176], [-1.205, 4.432, 13.188], [-9.567, 1.616, 13.359], [-7.033, 1.796, 13.48], [-12.118, 1.798, 13.501], [-3.217, 1.867, 13.751], [-7.448, 4.761, 14.486], [-11.782, 4.751, 14.543], [-3.225, 4.774, 14.776], [-5.283, 2.988, 15.202], [-1.155, 2.986, 15.213], [-9.615, 3.324, 15.381], [-9.609, 0.454, 15.65], [-1.086, 0.416, 15.784], [-5.38, 0.404, 15.781], [-7.438, 3.434, 16.771], [-11.774, 3.428, 16.805], [-3.227, 3.39, 16.919], [-9.602, 2.002, 17.624], [-1.1, 2.036, 17.711], [-5.356, 2.036, 17.699], [-7.472, 0.583, 18.48], [-11.732, 0.582, 18.489], [-3.226, 0.62, 18.569], [-9.6, 3.647, 19.526], [-1.131, 3.653, 19.649], [-5.322, 3.652, 19.641], [-9.6, 0.996, 20.128], [-1.086, 1.016, 20.235], [-5.362, 1.015, 20.23], [-7.47, 4.811, 20.754], [-11.733, 4.809, 20.762], [-3.227, 4.877, 20.811], [-7.497, 2.117, 21.398], [-11.706, 2.116, 21.4], [-3.229, 2.119, 21.593]]}, "structure_relaxed_in_r2scan": {"lattice_angstrom": [[0.0, 5.523, 0.0], [-12.754, 0.0, 0.0], [-3.232, 2.61, 37.56]], "species": ["Sn", "Sn", "Sn", "Ni", "Ni", "Ni", "Sn", "Sn", "Sn", "Sn", "Sn", "Sn", "Ni", "N", "N", "N", "N", "N", "N", "N", "N", "Ga", "Ga", "Ga", "Ga", "Ga", "Ga", "Ga", "Ga", "N", "N", "N", "N", "N", "N", "N", "N", "Ga", "Ga", "Ga", "Ga", "Ga", "Ga", "Ga", "Ga", "N", "N", "N", "N", "N", "N", "N", "N", "Ga", "Ga", "Ga", "Ga", "Ga", "Ga", "Ga", "Ga", "N", "N", "N", "N", "N", "N", "N", "N", "Ga", "Ga", "Ga", "Ga", "Ga", "Ga", "Ga", "Ga", "N", "N", "N", "N", "N", "N", "N", "N", "Ga", "Ga", "Ga", "Ga", "Ga", "Ga", "Ga", "Ga", "N", "N", "N", "N", "N", "N", "N", "N", "Ga", "Ga", "Ga", "Ga", "Ga", "Ga", "Ga", "Ga", "N", "N", "N", "N", "N", "N", "N", "N", "Ga", "Ga", "Ga", "Ga", "Ga", "Ga", "Ga", "Ga", "N", "N", "N", "N", "N", "N", "N", "N", "Ga", "Ga", "Ga", "Ga", "Ga", "Ga", "Ga", "Ga", "N", "N", "N", "N", "N", "N", "N", "N", "Ga", "Ga", "Ga", "Ga", "Ga", "Ga", "Ga", "Ga", "Sn", "Sn", "Sn", "Ni", "Sn", "Sn", "Sn", "Ni", "Ni", "Ni", "Ni", "Ni", "Ni", "Sn", "Sn", "Sn", "Sn", "Sn", "Sn", "Ni", "Ni", "Ni", "Sn", "Sn", "Sn", "Sn", "Sn", "Sn", "Ni", "Ni", "Ni", "Ni", "Ni", "Ni", "Sn", "Sn", "Sn"], "cartesian_positions_angstrom": [[-6.374, 2.442, -15.306], [-10.57, 2.455, -15.194], [-2.177, 2.451, -15.197], [-12.749, 1.381, -14.399], [-4.39, 1.118, -14.308], [-8.358, 1.118, -14.306], [-6.375, 5.448, -13.038], [-10.111, 5.415, -12.898], [-2.64, 5.414, -12.897], [-8.308, 3.059, -12.814], [-4.441, 3.058, -12.815], [-12.752, 2.937, -12.408], [-12.753, 5.471, -12.561], [-6.376, 0.028, -10.79], [-9.619, -0.005, -10.705], [-3.133, 5.517, -10.704], [-4.74, 2.782, -10.69], [-8.012, 2.782, -10.69], [-1.478, 2.74, -10.666], [-11.274, 2.74, -10.666], [-12.753, 5.476, -10.607], [-6.376, 1.863, -10.135], [-9.641, 1.839, -10.111], [-3.111, 1.838, -10.11], [-7.987, 4.652, -10.098], [-4.765, 4.652, -10.097], [-11.175, 4.561, -10.008], [-1.577, 4.561, -10.008], [-12.753, 1.738, -9.882], [-6.376, 1.853, -8.156], [-7.968, 4.621, -8.132], [-4.785, 4.621, -8.132], [-9.575, 1.844, -8.127], [-3.178, 1.844, -8.126], [-11.154, 4.588, -8.05], [-1.598, 4.588, -8.049], [-12.753, 1.808, -7.973], [-7.972, 2.769, -7.51], [-4.781, 2.769, -7.51], [-6.376, 0.017, -7.492], [-9.56, 0.008, -7.47], [-3.193, 0.008, -7.47], [-11.144, 2.75, -7.428], [-1.609, 2.75, -7.428], [-12.753, 5.482, -7.402], [-9.558, 0.002, -5.509], [-11.151, 2.756, -5.48], [-6.376, 0.006, -5.526], [-7.968, 2.765, -5.535], [-3.194, 0.002, -5.509], [-4.785, 2.765, -5.535], [0.0, -0.015, -5.464], [-1.602, 2.755, -5.48], [-11.148, 4.599, -4.863], [0.0, 1.837, -4.865], [-7.966, 4.602, -4.882], [-9.552, 1.84, -4.872], [-4.787, 4.602, -4.882], [-6.377, 1.846, -4.886], [-1.605, 4.599, -4.863], [-3.201, 1.84, -4.872], [-11.16, 4.602, -2.917], [0.0, 1.841, -2.917], [-7.971, 4.602, -2.917], [-9.565, 1.841, -2.917], [-4.783, 4.602, -2.917], [-6.377, 1.841, -2.917], [-1.594, 4.602, -2.917], [-3.188, 1.841, -2.917], [-9.565, 0.0, -2.277], [-11.16, 2.761, -2.277], [-6.377, 0.0, -2.277], [-7.971, 2.761, -2.277], [-3.188, 0.0, -2.277], [-4.783, 2.761, -2.277], [0.0, 0.0, -2.277], [-1.594, 2.761, -2.277], [-9.565, 0.0, -0.32], [-11.16, 2.761, -0.32], [-6.377, 0.0, -0.32], [-7.971, 2.761, -0.32], [-3.188, 0.0, -0.32], [-4.783, 2.761, -0.32], [0.0, 0.0, -0.32], [-1.594, 2.761, -0.32], [-11.16, 4.602, 0.32], [0.0, 1.841, 0.32], [-7.971, 4.602, 0.32], [-9.565, 1.841, 0.32], [-4.783, 4.602, 0.32], [-6.377, 1.841, 0.32], [-1.594, 4.602, 0.32], [-3.188, 1.841, 0.32], [-11.16, 4.602, 2.277], [0.0, 1.841, 2.277], [-7.971, 4.602, 2.277], [-9.565, 1.841, 2.277], [-4.783, 4.602, 2.277], [-6.377, 1.841, 2.277], [-1.594, 4.602, 2.277], [-3.188, 1.841, 2.277], [-9.565, 0.0, 2.917], [-11.16, 2.761, 2.917], [-6.377, 0.0, 2.917], [-7.971, 2.761, 2.917], [-3.188, 0.0, 2.917], [-4.783, 2.761, 2.917], [0.0, 0.0, 2.917], [-1.594, 2.761, 2.917], [-9.568, -0.002, 4.867], [-11.168, 2.76, 4.864], [-6.373, -0.002, 4.874], [-7.968, 2.76, 4.864], [-3.19, -0.005, 4.88], [-4.782, 2.761, 4.876], [-0.008, -0.003, 4.874], [-1.599, 2.761, 4.876], [-11.165, 4.6, 5.503], [-0.005, 1.839, 5.51], [-7.971, 4.6, 5.502], [-9.568, 1.847, 5.49], [-4.784, 4.598, 5.526], [-6.377, 1.84, 5.509], [-1.598, 4.598, 5.527], [-3.19, 1.837, 5.515], [-9.57, 1.857, 7.427], [-6.381, 1.838, 7.461], [-12.759, 1.836, 7.462], [-3.193, 1.832, 7.47], [-11.164, 4.599, 7.451], [-7.975, 4.599, 7.45], [-4.788, 4.594, 7.494], [-1.597, 4.593, 7.496], [-9.57, 0.025, 8.052], [-6.396, 0.002, 8.099], [-12.742, 0.001, 8.104], [-3.193, 0.002, 8.126], [-7.982, 2.754, 8.098], [-4.787, 2.737, 8.124], [-1.599, 2.736, 8.126], [-11.159, 2.754, 8.1], [-9.571, 0.056, 9.978], [-6.419, -0.001, 10.067], [-12.723, -0.004, 10.073], [-11.16, 2.748, 10.039], [-7.986, 2.751, 10.04], [-4.788, 2.718, 10.082], [-1.603, 2.717, 10.085], [-3.196, -0.003, 10.102], [-8.036, 4.592, 10.618], [-11.105, 4.589, 10.631], [-4.812, 4.581, 10.65], [-1.579, 4.581, 10.652], [-12.728, 1.842, 10.78], [-6.416, 1.844, 10.777], [-3.197, 1.835, 10.847], [-9.573, 1.846, 10.862], [-9.604, 4.147, 12.984], [-5.226, 4.455, 13.218], [-1.207, 4.454, 13.225], [-9.578, 1.575, 13.304], [-7.01, 1.787, 13.47], [-12.158, 1.786, 13.487], [-3.216, 1.855, 13.736], [-7.462, 4.836, 14.496], [-11.745, 4.822, 14.527], [-3.221, 4.829, 14.805], [-5.277, 2.969, 15.187], [-1.163, 2.966, 15.193], [-9.607, 3.414, 15.408], [-9.604, 0.538, 15.622], [-1.046, 0.418, 15.805], [-5.404, 0.416, 15.799], [-7.441, 3.476, 16.797], [-11.766, 3.47, 16.814], [-3.225, 3.366, 16.884], [-9.604, 2.021, 17.617], [-1.083, 2.059, 17.69], [-5.374, 2.06, 17.681], [-7.481, 0.6, 18.483], [-11.729, 0.602, 18.489], [-3.229, 0.669, 18.537], [-9.606, 3.646, 19.492], [-1.131, 3.646, 19.616], [-5.329, 3.646, 19.608], [-9.605, 0.998, 20.121], [-1.099, 1.021, 20.201], [-5.36, 1.021, 20.198], [-7.483, 4.812, 20.769], [-11.73, 4.812, 20.773], [-3.231, 4.859, 20.731], [-7.48, 2.088, 21.366], [-11.73, 2.089, 21.367], [-3.231, 2.061, 21.57]]}}], "notes_on_the_results": {"known_limit": "This design's search didn't favour stoichiometric faces.", "notes": ["the chemical potentials given are in the middle of the range that the two crystals allow; the search could add or remove atoms at those, as if from a reservoir, and the interface energy includes what that gained; had the two crystals been their only source, with pure elements left over, the same cells would give about 1.5 J/m², or less if those elements reacted in turn"]}, "run_times": ["structure search with the learned potential PET-MAD, 2 runs (194 to 205 atoms): 598 to 878 s each on 16 vCPUs (Intel Xeon).", "r²SCAN relaxation in our DFT code, 2 runs (194 to 205 atoms): 290 to 763 s each on 16 vCPUs (AMD EPYC, Intel Xeon).", "r²SCAN single point in our DFT code (205 atoms): 1,227 s on 16 vCPUs (AMD EPYC).", "r²SCAN single point in our DFT code (194 atoms): 218 s on 16 vCPUs (AMD EPYC)."]}